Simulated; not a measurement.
{"formula": "Zr2Ni", "space_group": "I4/mcm", "property": "the elastic constants, and the bulk, shear and Young's moduli", "method": {"name": "small strains, starting from the crystal as relaxed in PBE+D3", "program": "our DFT code", "run_in": "PBE+D3", "as_run": ["Our DFT code strained the relaxed crystal, in PBE+D3."], "in_general": "The cell is strained slightly along each independent direction, its atoms are relaxed, and the elastic constants are read from the stresses, in the ground state's own method and magnetic order. The moduli are Hill's means for a dense polycrystal at 0 K. They say how a perfect crystal gives at first, and nothing of when it yields or breaks. Our DFT code, VASP or ABINIT gives the forces and stresses, and our own scripts fit the constants to them. Outside our DFT code they also relax the atoms, and they correct VASP's stress for its cutoff."}, "notes": ["Our DFT code strained the relaxed crystal, in PBE+D3."], "values": {"bulk_modulus_in_GPa": 128, "shear_modulus_in_GPa": 24, "Young's_modulus_in_GPa": 69}, "structure": {"cell": {"a": 6.43, "c": 5.146}, "sites": [["Zr", "8h", 0.1623, 0.6623, 0], ["Ni", "4a", 0, 0, 0.25]], "relaxed_in": "PBE+D3", "starting_structure": "a measured one from the Crystallography Open Database"}, "notes_on_the_results": {"notes": ["Elastic constants in GPa (atoms relaxed under strains of about 2%, x along a and y in the plane of a and b): C₁₁ = 176, C₁₂ = 131, C₁₃ = 92.9, C₃₃ = 174, C₄₄ = 28.4, C₆₆ = 10.2.", "A polycrystal, by Hill's mean: bulk modulus 128 GPa, shear modulus 24.4 GPa, Young's modulus 68.8 GPa, Poisson's ratio 0.41."]}, "run_times": {"this_calculation": ["Our DFT code, PBE+D3 relaxation in a fixed cell for the elastic constants, 4 runs (6 atoms, 13×13×13 k-mesh): from 33 s (4 steps) to 59 s (6 steps) on 16 vCPUs, summing to 3.3 min."]}}